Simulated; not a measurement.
{"formula": "TlSc5S8", "space_group": "C2/m", "property": "refractive index and optical absorption", "method": {"name": "r²SCAN by independent particles, moved to HSE06's gap, without excitons, local fields, phonons or spin–orbit coupling", "program": "dft", "known_error": "In our tests on 54 crystals with direct gaps over 1.2 eV, it missed the refractive index measured below the gap by 3% on average, while Abbe numbers were about a quarter too high, and absorption near the edge was often only half the measured."}, "notes": ["If p, d or f levels of Tl form a band edge, spin–orbit coupling mixes them, which can brighten a weak or forbidden transition, though not one that parity forbids, and can shrink the spread between polarisations.", "The onsets share the error of HSE06's gap. In our tests on 150 semiconductors to which it gave 1 to 4 eV, HSE06 missed the measured gap by 0.3 eV on average, and was up to about 1 eV too narrow in ionic ones.", "The remaining notes are on the crystal's structure and ground state.", "The gap in r²SCAN is typically 20 to 30% too narrow, by our tests."], "structure": {"cell": {"a": 19.15, "b": 3.724, "c": 9.145, "beta": 104.8}, "sites": [["Tl", "2a", 0, 0, 0], ["Sc", "2d", 0, 0.5, 0.5], ["Sc", "4i", 0.1556, 0, 0.4561], ["Sc", "4i", 0.2038, 0, 0.8417], ["S", "4i", 0.0782, 0, 0.6485], ["S", "4i", 0.2677, 0, 0.3505], ["S", "4i", 0.3312, 0, 0.0078], ["S", "4i", 0.4187, 0, 0.6889]], "relaxed_in": "r²SCAN", "starting_structure": "a calculated one from the Alexandria database"}, "values": {"refractive_index_at_long_wavelengths": 2.56, "electronic_permittivity": 6.54, "refractive_index_at_589_nm": 2.77, "refractive_index_at_589_nm_by_polarisation": {"at 32° from c": 2.68, "at 47° from a": 2.8, "along b": 2.82}, "birefringence_at_long_wavelengths": 0.107, "birefringence_at_589_nm": 0.14, "abbe_number": null, "onset_of_direct_absorption_at_1_per_μm_eV": 2.85, "onset_above_band_gap_eV": 0.44, "onset_of_direct_absorption_at_10_per_μm_eV": 3.33, "direct_absorption_at_589_nm_per_μm": 0, "efficiency_of_an_ideal_solar_cell_0.5_μm_thick_by_direct_absorption_percent": 5.4}, "ground_state": {"method": "r²SCAN", "program": "dft", "energy_above_hull_meV_per_atom": 15, "magnetic_order": "none"}, "notes_on_the_results": {"notes": ["Every transition is moved up by 0.63 eV, which makes the least direct gap 2.65 eV, as in HSE06. The band gap in HSE06 is 2.41 eV, and without phonons nothing is absorbed between the two.", "The transition across r²SCAN's least direct gap, at Γ, is forbidden or nearly so: its Kane energy 2|p|²/m is under 0.01 eV. The first transition at that point whose mean Kane energy is 1 eV or more lies 0.59 eV higher.", "Some polarisation reaches 1 per μm at 2.82 eV, and at 3.17 eV all of them do, a spread of 0.36 eV. The first polarisation lies nearly perpendicular to the ab plane and the last at 13° from a, 81° apart.", "Up to 10 eV, the mean ε₂, smoothed by 0.1 eV, has peaks of 9.6 at 3.9 eV and 8.6 at 5.9 eV.", "The mean index rises by 0.2061 from 656 to 486 nm, for an Abbe number of 8.6, which doesn't count, since the crystal absorbs at or near those wavelengths.", "Sunlight (AM1.5G) offers 7.4 mA/cm² above the band gap of 2.41 eV, of which a film 500 nm thick on a mirror, with no reflection at its front, absorbs 2.8 by direct transitions. With only the radiative loss of a perfect absorber with that gap, a film's efficiency would be 5.4%.", "Spin–orbit coupling, which is left out, narrows the band gap by 0.11 eV, but hardly changes the least direct one."]}, "run_times": {"this_property": ["HSE06 single point with band energies (14 atoms, 36 k-points, bands at 3 k-points): 32 s on 16 vCPUs (AMD EPYC).", "r²SCAN single point with independent-particle optics (14 atoms, 60 k-points, 143 bands, k·p interpolation between the k-points): 2.1 min on 4 vCPUs (Intel Xeon).", "r²SCAN single point with independent-particle optics (14 atoms, 60 k-points, 1 k-point for the optics, 49 empty bands): 46 s on 4 vCPUs (Intel Xeon).", "Together these used 20 vCPU-minutes."]}}